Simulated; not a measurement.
{"formula": "CaLaAsTe", "space_group": "R3m", "property": "dielectric response", "method": {"name": "r²SCAN perturbation theory for the field, and r²SCAN+rVV10 finite displacements for the vibrations, at 0 K", "program": "dft", "known_error": "In our tests against measurements, in r²SCAN, electronic permittivities of main-group and closed-shell compounds were typically 4% too high (65 crystals), and static ones under 20 were 4% off (85, mostly measured at room temperature)."}, "notes": ["In our tests on crystals that have gaps under 1.5 eV and no Pb or Bi, the electronic permittivity was up to 40% off.", "The indices and the reflectance, at normal incidence, hold well below the gap and above the vibrations, and the polarisability is by Clausius and Mossotti's relation. A single permittivity is a mean over directions, and the single index and the reflectance follow from the mean electronic permittivity. The principal indices are listed lowest first, and the birefringence is their spread.", "Tensors have x along a and y in the plane of a and b, and a Born tensor is that of the atom at its site's listed position, with a row for each direction of the field.", "The listed frequencies are harmonic, at Γ and transverse, with each degenerate set given once. Stability away from Γ wasn't calculated.", "The static permittivity is for a cell that keeps its shape, so it leaves out any part from a piezoelectric strain.", "The values leave out spin–orbit coupling.", "The remaining notes are on the crystal's structure and ground state.", "Without spin–orbit coupling, a narrow gap in r²SCAN+rVV10 of a compound of Sb, Te, Hg or Tl can be too wide as well as too narrow.", "With spin–orbit coupling a gap in r²SCAN+rVV10 is usually too narrow, so it needn't be nearer the real one than the gap without."], "values": {"static_permittivity": 17.4, "electronic_permittivity": 8.61, "ionic_permittivity": 8.81, "refractive_index": 2.93, "principal_refractive_indices": [2.85, 2.974, 2.974], "birefringence": 0.125, "reflectance_below_the_gap": 0.242, "electronic_polarisability_Å3_per_formula_unit": 21.1, "static_permittivity_tensor": [[18.6, 0, 0], [0, 18.6, 0], [0, 0, 15.1]], "electronic_permittivity_tensor": [[8.85, 0, 0], [0, 8.85, 0], [0, 0, 8.12]], "born_charges_e": [{"site": "Ca", "mean": 2.44, "tensor": [[2.25, 0, 0], [0, 2.25, 0], [0, 0, 2.82]]}, {"site": "La", "mean": 3.82, "tensor": [[4.25, 0, 0], [0, 4.25, 0], [0, 0, 2.95]]}, {"site": "As", "mean": -3.55, "tensor": [[-3.84, 0, 0], [0, -3.84, 0], [0, 0, -2.98]]}, {"site": "Te", "mean": -2.71, "tensor": [[-2.66, 0, 0], [0, -2.66, 0], [0, 0, -2.79]]}], "infrared_active_frequencies_cm-1": [94, 128, 129, 162, 165, 207], "permittivity_that_each_adds": [1.96, 0.45, 0.92, 1.01, 4.06, 0.4], "other_optical_frequencies_cm-1": [], "highest_polar_longitudinal_frequency_cm-1": 234}, "structure": {"cell": {"a": 4.428, "c": 21.755}, "sites": [["Ca", "3a", 0, 0, 0], ["La", "3a", 0, 0, 0.4823], ["As", "3a", 0, 0, 0.7434], ["Te", "3a", 0, 0, 0.2449]], "relaxed_in": "r²SCAN+rVV10", "starting_structure": "a calculated one from the Alexandria database"}, "ground_state": {"method": "r²SCAN+rVV10", "program": "dft", "energy_above_hull_meV_per_atom": 53, "magnetic_order": "none"}, "notes_on_the_results": {"notes": ["Of the 8.81 that the ions add to the mean permittivity, 4.06 comes from the vibration at 165 cm⁻¹ (kinetic energy 56% Ca and 38% As), 1.96 from that at 94 cm⁻¹ (55% Te and 38% La) and 1.01 from that at 162 cm⁻¹ (75% As and 23% La). The polar vibrations' mean frequency, weighted by what each adds and taken over inverse squares, is 132 cm⁻¹.", "The lowest optical vibration's kinetic energy is 55% Te and 38% La, and the highest one's 84% Ca and 15% La."]}, "run_times": {"this_property": ["r²SCAN+rVV10 finite-difference Γ-point phonons with their ground state (4 atoms, 108 k-points): 27 s on 4 vCPUs (AMD EPYC).", "r²SCAN DFPT permittivity and Born charges with their ground state (4 atoms, 108 k-points, 256-point k-mesh for the density and further k-points of its own for the field's response): 84 s on 4 vCPUs (AMD EPYC).", "Together these used 7.4 vCPU-minutes."]}}